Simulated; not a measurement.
{"formula": "Sr2AuGa7", "space_group": "P-4m2", "property": "relaxed structure and formation energy", "method": {"name": "r²SCAN", "program": "dft", "known_error": "On alloys and other crystals with few anions or none in our tests, it missed measured formation enthalpies by 0.05 eV per atom and volumes by 1.5% on average. Its competing phases and elements may have used any of our builds. Put on one zero, their energies agreed within 0.13 meV per atom in nine of ten, but about one magnetic run in fifty ended in another state."}, "notes": ["A learned potential took the relaxation's first steps, and DFT finished it. No distortion of lower symmetry was looked for, except any that an order of spins or orbitals brings, so the crystal may be unstable against one.", "The values with spin–orbit coupling rest on a further run, with no atom moved. All the others leave it out.", "The hull is built from a list of measured and predicted phases of these elements, in the same method. Most of those were relaxed by a learned potential and then loosely by DFT, which in a few left the potential's cell as it was.", "In our tests the cohesive energies of 22 transition metals missed by 0.4 eV per atom on average, and a compound carries its elements' errors in proportion.", "The states at the Fermi level are averaged over about 0.1 eV.", "A label such as Ga1 counts that element's sites, in the structure's order.", "The formation energy is relative to fcc Sr (ferromagnetic in r²SCAN, unlike the real metal; the moments lower that metal by about 8 meV per Sr atom), fcc Au and α-Ga."], "values": {"formation_energy_eV_per_atom": -0.516, "energy_above_hull_meV_per_atom": 20, "cohesive_energy_eV_per_atom": 3.2, "band_gap_eV": 0.0, "states_at_fermi_level_per_eV_per_atom": 0.24, "unenhanced_sommerfeld_coefficient_mJ_per_K2_per_mol_of_atoms": 0.56, "density_g_per_cm3": 6.82, "volume_Å3_per_atom": 20.96, "magnetic_order": "none", "formation_energy_with_spin_orbit_eV_per_atom": -0.52, "band_gap_with_spin_orbit_eV": 0.0, "states_at_fermi_level_with_spin_orbit_per_eV_per_atom": 0.24, "dimensions_of_bonding": 3, "is_polar": false, "nearest_neighbours_Å": {"Ga–Ga": 2.54, "Au–Ga": 2.62, "Sr–Ga": 3.37}, "neighbours": {"Sr": "14 Ga (8 at 3.37, 2 at 3.48 and 4 at 3.49 Å) and 2 Au at 3.48 Å", "Au": "8 Ga (4 at 2.62 and 4 at 3.12 Å) and 4 Sr at 3.48 Å [distorted cuboctahedron]", "Ga1": "4 Ga at 2.62 Å, 4 Au at 3.12 Å and 4 Sr at 3.48 Å [distorted cuboctahedron]", "Ga2 and Ga3": "8 Ga (4 at 2.63 and 4 at 3.12 Å) and 4 Sr at 3.49 Å [distorted cuboctahedron]", "Ga4": "5 Ga (1 at 2.54 and 4 at 2.63 Å) and 4 Sr at 3.37 Å", "Ga5": "3 Ga (1 at 2.54 and 2 at 2.62 Å), 2 Au at 2.62 Å and 4 Sr at 3.37 Å"}, "lowest_mixture_of_other_formulas": [{"formula": "SrGa4", "space_group": "I4/mmm", "share_of_atoms": 0.5, "formation_energy_eV_per_atom": -0.479, "structure_is_from": "the Materials Project"}, {"formula": "SrAuGa3", "space_group": "Cmcm", "share_of_atoms": 0.5, "formation_energy_eV_per_atom": -0.593, "structure_is_by_analogy": true}], "energy_above_that_mixture_meV_per_atom": 20}, "structure": {"cell": {"a": 4.411, "c": 10.77}, "sites": [["Sr", "2g", 0, 0.5, 0.2494], ["Au", "1a", 0, 0, 0], ["Ga", "1b", 0.5, 0.5, 0], ["Ga", "1c", 0.5, 0.5, 0.5], ["Ga", "1d", 0, 0, 0.5], ["Ga", "2g", 0, 0.5, 0.6325], ["Ga", "2g", 0, 0.5, 0.868]], "relaxed_in": "r²SCAN", "before_relaxation": {"source": "a calculated one from the Alexandria database", "space_group": "P-4m2", "cell": {"a": 4.436, "c": 10.971}, "sites": [["Sr", "2g", 0, 0.5, 0.2504], ["Au", "1a", 0, 0, 0], ["Ga", "1b", 0.5, 0.5, 0], ["Ga", "1c", 0.5, 0.5, 0.5], ["Ga", "1d", 0, 0, 0.5], ["Ga", "2g", 0, 0.5, 0.6336], ["Ga", "2g", 0, 0.5, 0.866]]}}, "notes_on_the_results": {"notes": ["Another structure of this formula, one built by analogy with a form of Ca₂AuGa₇, in space group P4mm, lies 19 meV per atom below the crystal. That structure has a formation energy of −0.535 eV per atom and 21.0 Å³ per atom, and is listed with 10 atoms in its primitive cell. On its own mesh of k-points, that structure's gap is zero in r²SCAN.", "No moments survive from a start with parallel spins.", "Its electrons could fill whole bands, but these overlap the next by at least 1.91 eV."]}, "run_times": {"relaxation_and_ground_state": ["The learned potential PET-MAD, first guess at the structure, which DFT may not use (10 atoms): 12 s on 4 vCPUs (AMD EPYC).", "r²SCAN single point, 4 runs (10 atoms): from 10 s (144 k-points, light settings) to 24 s (432 k-points) on 4 vCPUs (AMD EPYC), summing to 64 s.", "r²SCAN relaxation (10 atoms, 196 k-points, 5 steps): 9 s on 16 vCPUs (AMD EPYC).", "r²SCAN single point with band energies (10 atoms, 256 k-points, bands at 121 k-points): 16 s on 16 vCPUs (Intel Xeon).", "r²SCAN single point with density of states (10 atoms, 147 k-points, 1,176-point k-mesh for the density of states): 14 s on 16 vCPUs (AMD EPYC).", "r²SCAN+SOC single point with density of states (10 atoms, 147 k-points, 1,176-point k-mesh for the density of states): 34 s on 16 vCPUs (AMD EPYC).", "Together these used 25 vCPU-minutes."]}}